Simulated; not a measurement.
{"formula": "GaTa4Te6Se2", "space_group": "Imm2", "property": "magnetic ground state among collinear orders", "method": {"name": "r²SCAN+rVV10", "program": "dft", "known_error": "On insulators without a U in our tests, it told rightly whether a magnet has a net moment or is an antiferromagnet in 124 of 135, missed measured ordered moments by 0.4 μB on average, and gave an order to 9 of 22 that really have none. Its competing phases and elements may have used any of our builds. Put on one zero, their energies agreed within 0.13 meV per atom in nine of ten, but about one magnetic run in fifty ended in another state."}, "notes": ["The moments are spins alone, and a site's is that within a sphere whose radius is about 0.4 of its atom's shortest bond.", "A label such as Ta1 counts that element's sites, in the structure's order.", "The values with spin–orbit coupling rest on a further run, with no atom moved and the spins started along c. All the others leave it out."], "caution": "Some of these results are doubtful; see the notes after them.", "values": {"magnetic_order": "ferromagnetic", "kind_of_order_is_decided_in_this_method": false, "net_moment_μB_per_formula_unit": 1.0, "magnetisation_T": 0.035, "site_moments_μB": {"Ta1": 0.11, "Ta2": 0.18}, "with_spin_orbit": {"sizes_of_spin_moments_μB": {"Ta": 0.14}, "net_spin_moment_μB_per_formula_unit": 0.96}, "without_it_on_the_same_k_points": {"sizes_of_spin_moments_μB": {"Ta": 0.14}, "net_spin_moment_μB_per_formula_unit": 1.0}, "list_of_orders": [{"order": "parallel spins", "energy_meV_per_magnetic_atom": 0}, {"order": "spins opposed in all of the Ta2–Ta2 pairs at 4.58 Å and half at 6.73 Å", "energy_meV_per_magnetic_atom": 0.2}, {"order": "spins opposed in none of the Ta2–Ta2 pairs at 4.58 Å and half at 6.73 Å", "energy_meV_per_magnetic_atom": 0.4}, {"order": "spins opposed in none of the Ta2–Ta2 pairs at 4.58 Å and all at 6.73 Å", "energy_meV_per_magnetic_atom": 1.6}]}, "structure": {"cell": {"a": 7.722, "b": 7.903, "c": 10.95}, "sites": [["Ga", "2a", 0, 0, 0], ["Ta", "4c", 0.1861, 0, 0.4151], ["Ta", "4d", 0, 0.2105, 0.6064], ["Te", "4c", 0.2664, 0, 0.1462], ["Te", "4c", 0.2688, 0, 0.6584], ["Te", "4d", 0, 0.2794, 0.8752], ["Se", "4d", 0, 0.2629, 0.3806]], "relaxed_in": "r²SCAN+rVV10", "starting_structure": "a calculated one from the Materials Project"}, "ground_state": {"method": "r²SCAN+rVV10", "program": "dft", "energy_above_hull_meV_per_atom": 0}, "notes_on_the_results": {"notes": ["By their coarse meshes of k-points, the list's energies can be several meV off.", "The magnetic order is undecided, since the lowest states are too close to rank with confidence. One of them has opposed spins and no net moment, and the values are for another.", "This is the lowest state found from nine collinear starts. The list's distances and energies, per Ta, are from rougher runs with fewer k-points, on the structure relaxed from parallel spins. With the full k-points, and relaxed only where that promised a gain, the best other state lies 0.3 meV per Ta higher. The gap depends on the order: in r²SCAN+rVV10 and on the same k-points, another state, with opposed spins and no net moment, has a gap that is 0.10 eV wider. The list leaves out the state without moments, which lies at +23.", "In r²SCAN+rVV10, a gap as narrow as this crystal's is often half the real one, or less."]}}